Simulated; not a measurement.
{"formula": "Ti6NbNi5", "space_group": "Cmmm", "property": "orbital make-up of the electronic states", "method": {"name": "r²SCAN, with Löwdin's projections of the states", "program": "our DFT code", "known_error": "In our tests on 61 crystals, our DFT code and VASP agreed within 0.05 eV on a centre and 1 point on a share nine times in ten, but another choice of orbitals often changes a share by 10 to 60% of itself, and typically moves a centre by 0.1 eV, or by 0.3 for an early metal's d and 0.7 for a metal's p."}, "notes": ["Our DFT code projects the states on free atoms' orbitals, made orthogonal by Löwdin's method, and our own script averages over energy, so counts and shares are approximate.", "A shell's centre is the mean energy of the middle 80% of its filled states, over all its element's atoms, and its marks are the means around their 10% and 90% points. Its count includes its share of the bonds, so a formally empty shell has one too.", "Energies are from the Fermi level, and states are counted down to −12 eV, or −17 for Ti 3d and Nb 4d. A shell may have gaps between its marks, so its centre is a mean and needn't be a level. Weight in a distant band can pull a mark far out, and the centre too.", "Densities of states are of both spins, and are converged to about 5%, except beside narrow peaks and in dips. Those at the Fermi level are averaged over about 0.1 eV, so beside a steep edge they take in its tail.", "The rest of the states lies in shells that aren't named, such as most elements' outer s, or in no orbital, as between the atoms. Most metals' empty p shells aren't projected on, so their neighbours' counts and shares take in part of that weight."], "caution": "The crystal's structure or ground state is in some doubt; see the notes after the results.", "structure": {"cell": {"a": 4.287, "b": 12.775, "c": 6.107}, "sites": [["Ti", "4k", 0, 0, 0.258], ["Ti", "8n", 0, 0.3309, 0.254], ["Nb", "2b", 0.5, 0, 0], ["Ni", "2c", 0.5, 0, 0.5], ["Ni", "4i", 0, 0.1714, 0], ["Ni", "4j", 0, 0.1677, 0.5]], "relaxed_in": "r²SCAN", "starting_structure": "a calculated one from the Alexandria database"}, "values": {"filled_shells": {"Ti 3d": {"electrons_per_atom": 2.9, "centre_eV": -2.08, "lower_mark_eV": -4.0, "upper_mark_eV": -0.3}, "Nb 4d": {"electrons_per_atom": 4.8, "centre_eV": -1.73, "lower_mark_eV": -3.9, "upper_mark_eV": -0.6}, "Ni 3d": {"electrons_per_atom": 8.8, "centre_eV": -2.55, "lower_mark_eV": -3.5, "upper_mark_eV": -1.2}}, "states_at_the_fermi_level_per_eV_per_atom": 0.9, "mean_states_per_eV_per_atom_in_ranges_from_the_fermi_level": {"−1.5 to 0 eV": 0.93, "−0.3 to 0 eV": 0.96, "0 to 0.3 eV": 1.18, "0 to 1.5 eV": 1.23}, "shares_at_the_fermi_level_percent": {"Ti 3d": 57, "Ni 3d": 25, "Nb 4d": 3, "the rest": 14}, "states_at_the_fermi_level_per_eV_per_atom_of_its_element": {"Ti 3d": 1.03, "Nb 4d": 0.34, "Ni 3d": 0.55}}, "ground_state": {"method": "r²SCAN", "program": "our DFT code", "energy_above_hull_meV_per_atom": 73, "magnetic_order": "antiferromagnetic"}, "notes_on_the_results": {"notes": ["Within 1.5 eV of the Fermi level the density of states, per eV and atom and averaged over about 0.1 eV, is highest (1.64) at +0.45 eV. Within 1.5 eV of the Fermi level it is lowest (0.60) at −1.40 eV.", "The remaining notes are on the crystal's structure and ground state.", "DFT often gives a metal weak moments that the real one lacks, so this one's may not be real."]}, "run_times": {"this_property": ["Our DFT code, r²SCAN single point with density of states (24 atoms, 144 k-points, 990-point k-mesh for the density of states, spin-polarised): 1.7 min on 16 vCPUs (AMD EPYC)."]}}